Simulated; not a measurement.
{"formula": "Tl2SnCl6", "space_group": "Fm-3m", "property": "dielectric response", "method": {"name": "r²SCAN perturbation theory for the field, and r²SCAN+rVV10 finite displacements for the vibrations, at 0 K", "program": "dft", "known_error": "In our tests against measurements, in r²SCAN, electronic permittivities of main-group and closed-shell compounds were typically 4% too high (65 crystals), and static ones under 20 were 4% off (85, mostly measured at room temperature)."}, "notes": ["The indices and the reflectance, at normal incidence, hold well below the gap and above the vibrations, and the polarisability is by Clausius and Mossotti's relation.", "Tensors have x along a and y in the plane of a and b, and a Born tensor is that of the atom at its site's listed position, with a row for each direction of the field.", "The listed frequencies are harmonic, at Γ and transverse, with each degenerate set given once. Stability away from Γ wasn't calculated.", "The values leave out spin–orbit coupling.", "The remaining notes are on the crystal's structure and ground state.", "Without spin–orbit coupling, the gap in r²SCAN+rVV10 of a halide of Tl or Pb is typically about 10% too narrow."], "caution": "Some of these results are doubtful; see the notes after them.", "structure": {"cell": {"a": 9.87}, "sites": [["Tl", "8c", 0.25, 0.25, 0.25], ["Sn", "4a", 0, 0, 0], ["Cl", "24e", 0.247, 0, 0]], "relaxed_in": "r²SCAN+rVV10", "starting_structure": "a measured one from the Crystallography Open Database"}, "values": {"static_permittivity": 18.4, "electronic_permittivity": 3.75, "ionic_permittivity": 14.6, "refractive_index": 1.94, "principal_refractive_indices": [1.936, 1.936, 1.936], "birefringence": 0.0, "reflectance_below_the_gap": 0.102, "electronic_polarisability_Å3_per_formula_unit": 27.4, "static_permittivity_tensor": [[18.4, 0, 0], [0, 18.4, 0], [0, 0, 18.4]], "electronic_permittivity_tensor": [[3.75, 0, 0], [0, 3.75, 0], [0, 0, 3.75]], "born_charges_e": [{"site": "Tl", "mean": 1.88}, {"site": "Sn", "mean": 3.61}, {"site": "Cl", "mean": -1.23, "tensor": [[-1.47, 0, 0], [0, -1.11, 0], [0, 0, -1.11]]}], "infrared_active_frequencies_cm-1": [35, 160, 315], "permittivity_that_each_adds": [13.1, 1.19, 0.37], "other_optical_frequencies_cm-1": [17, 28, 114, 162, 244, 321], "highest_polar_longitudinal_frequency_cm-1": 332}, "measured": ["The measured refractive index is 1.886, on a powder (Swanson et al., NBS Circular 539, 1956).", "An index that is measured with visible or near-infrared light lies above its long-wavelength limit, and the more so the nearer the light is to the gap."], "ground_state": {"method": "r²SCAN+rVV10", "program": "dft", "energy_above_hull_meV_per_atom": 0, "magnetic_order": "none"}, "notes_on_the_results": {"notes": ["Of the 14.6 that the ions add to the mean permittivity, 13.1 comes from the vibration at 35 cm⁻¹ (kinetic energy 45% Tl, 35% Cl and 20% Sn) and 1.19 from that at 160 cm⁻¹ (63% Cl and 37% Sn). The polar vibrations' mean frequency, weighted by what each adds and taken over inverse squares, is 37 cm⁻¹.", "The lowest optical vibration's kinetic energy is 100% Cl, and the highest one's 100% Cl.", "The lowest frequency is too near zero to tell whether the crystal would distort, since for such a vibration a real one under 20 cm⁻¹ can't be told from an imaginary one.", "The structure's symmetry forbids piezoelectricity."]}, "run_times": {"this_property": ["r²SCAN+rVV10 finite-difference Γ-point phonons with their ground state (9 atoms, 4×4×4 k-mesh): 28 s on 16 vCPUs (Intel Xeon).", "r²SCAN DFPT permittivity and Born charges with their ground state (9 atoms, 4×4×4 k-mesh, further k-points of its own for the field's response): 22 s on 4 vCPUs (AMD EPYC).", "Together these used 8.9 vCPU-minutes."]}}